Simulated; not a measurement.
{"formula": "Mg5Ag4In", "space_group": "P4/mmm", "property": "plasma frequency and Fermi velocity", "method": {"name": "r²SCAN", "program": "The DFT code and BoltzTraP2 26.3.1", "known_error": "In our tests on 28 metals, its plasma frequencies missed the measured ones by 13% in the median and were mostly too high, most of all in the magnets Fe and FeSn, at 1.7 and 2.6 times the measured."}, "notes": ["BoltzTraP2 interpolated the bands from 720 irreducible k-points. The sums over the Fermi surface are at 300 K, without spin–orbit coupling. The plasma frequency is Drude's, unscreened. All electrons are taken to have one mean free path λ, which isn't calculated. Correlations that make electrons heavier are left out."], "structure": {"cell": {"a": 3.323, "c": 17.154}, "sites": [["Mg", "1a", 0, 0, 0], ["Mg", "2g", 0, 0, 0.1902], ["Mg", "2g", 0, 0, 0.3802], ["Ag", "2h", 0.5, 0.5, 0.095], ["Ag", "2h", 0.5, 0.5, 0.2851], ["In", "1d", 0.5, 0.5, 0.5]], "relaxed_in": "r²SCAN", "starting_structure": "a calculated one from the Alexandria database"}, "values": {"plasma_frequency_eV": 7.13, "rms_fermi_velocity_1e5_m_per_s": 11.3, "resistivity_times_mean_free_path_1e-16_ohm_m2": 11.8, "lowest_plasma_frequency_eV": 6.52, "highest_plasma_frequency_eV": 7.42, "resistivity_times_mean_free_path_along_best_axis_1e-16_ohm_m2": 10.9, "resistivity_times_mean_free_path_along_worst_axis_1e-16_ohm_m2": 14.0}, "ground_state": {"method": "r²SCAN", "program": "dft", "energy_above_hull_meV_per_atom": 3, "magnetic_order": "none"}, "notes_on_the_results": {"notes": ["The plasma frequency is 7.42 eV in the ab plane and 6.52 along c, with a root mean square of 7.13. On their own k-mesh, these sums have 0.29 states per eV and atom at the Fermi level.", "The resistivity times λ is 10.9 × 10⁻¹⁶ Ω m² in the ab plane and 14.0 along c, with a harmonic mean of 11.8."]}, "run_times": {"this_property": ["r²SCAN single point with band energies (10 atoms, 288 k-points, bands at 56 k-points): 20 s on 4 vCPUs (AMD EPYC).", "r²SCAN single point with band energies, 6 runs (10 atoms, 288 k-points): from 9 s (bands at 128 k-points) to 23 s (bands at 720 k-points) on 16 vCPUs (AMD EPYC), summing to 1.7 min.", "BoltzTraP2, band interpolation and Boltzmann transport, 4 runs (10 atoms, 6 bands): from 7 s (304 irreducible k-points) to 14 s (720 irreducible k-points) on 4 vCPUs (AMD EPYC), summing to 41 s.", "Together these used 31 vCPU-minutes."]}}